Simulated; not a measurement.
{"formula": "HoIn3", "space_group": "Pm-3m", "property": "plasma frequency and Fermi velocity", "method": {"name": "r²SCAN", "program": "Our DFT code and BoltzTraP2 26.3.1", "known_error": "In our tests on 28 metals, its plasma frequencies missed the measured ones by 13% in the median and were mostly too high, most of all in the magnets Fe and FeSn, at 1.7 and 2.6 times the measured."}, "notes": ["BoltzTraP2 interpolated the bands from 1240 irreducible k-points. The sums over the Fermi surface are at 300 K, without spin–orbit coupling. The plasma frequency is Drude's, unscreened. All electrons are taken to have one mean free path λ, which isn't calculated. Correlations that make electrons heavier are left out.", "The remaining notes are on the crystal's structure and ground state.", "Ho is calculated as trivalent, with its 4f electrons held in the core, so their moment and levels are left out. Its PAW file is pslibrary's, regenerated with an added f projector that was set by agreement with VASP."], "caution": "The crystal's structure or ground state is in some doubt; see the notes after the results.", "structure": {"cell": {"a": 4.589}, "sites": [["Ho", "1a", 0, 0, 0], ["In", "3c", 0, 0.5, 0.5]], "relaxed_in": "r²SCAN", "starting_structure": "a measured one from the Crystallography Open Database"}, "values": {"plasma_frequency_eV": 6.5, "rms_fermi_velocity_1e5_m_per_s": 9.02, "resistivity_times_mean_free_path_1e-16_ohm_m2": 11.4}, "ground_state": {"method": "r²SCAN", "program": "our DFT code", "energy_above_hull_meV_per_atom": 0, "magnetic_order_without_4f_moments": "none"}, "notes_on_the_results": {"notes": ["On their own k-mesh, these sums have 0.48 states per eV and atom at the Fermi level.", "The remaining notes are on the crystal's structure and ground state.", "Learned potentials relaxed some other structures of this formula and put them higher, and DFT didn't calculate them, so one may still be lower."]}, "run_times": {"this_property": ["Our DFT code, r²SCAN single point with band energies, 8 runs (4 atoms, 500 k-points): from 6 s (bands at 40 k-points) to 21 s (bands at 506 k-points) on 4 vCPUs (AMD EPYC), summing to 91 s.", "Our DFT code, r²SCAN single point with band energies (4 atoms, 500 k-points, bands at 1,240 k-points): 12 s on 16 vCPUs (AMD EPYC).", "BoltzTraP2, band interpolation and Boltzmann transport, 5 runs (4 atoms, 3 bands): from 7 s (40 irreducible k-points) to 24 s (1,240 irreducible k-points) on 4 vCPUs (AMD EPYC), summing to 53 s.", "Together these used 13 vCPU-minutes."]}}